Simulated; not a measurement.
{"formula": "SrCaGe4", "space_group": "F-43m", "property": "refractive index and optical absorption", "method": {"name": "r²SCAN by independent particles, moved to HSE06's gap, without excitons, local fields, phonons or spin–orbit coupling", "program": "dft", "known_error": "In our tests on 54 crystals with direct gaps over 1.2 eV, it missed the refractive index measured below the gap by 3% on average, while Abbe numbers were about a quarter too high, and absorption near the edge was often only half the measured."}, "caution": "Some of these results are doubtful; see the notes after them.", "values": {"refractive_index_at_long_wavelengths": 9.34, "electronic_permittivity": 87.2, "refractive_index_at_589_nm": 1.41, "abbe_number": null, "onset_of_direct_absorption_at_1_per_μm_eV": 0.37, "onset_above_band_gap_eV": 0.1, "onset_of_direct_absorption_at_10_per_μm_eV": 0.65, "direct_absorption_at_589_nm_per_μm": 95, "efficiency_of_an_ideal_solar_cell_0.5_μm_thick_by_direct_absorption_percent": 3.8}, "structure": {"cell": {"a": 8.231}, "sites": [["Sr", "4a", 0, 0, 0], ["Ca", "4c", 0.25, 0.25, 0.25], ["Ge", "16e", 0.6142, 0.6142, 0.6142]], "relaxed_in": "r²SCAN", "starting_structure": "a calculated one from the Alexandria database"}, "ground_state": {"method": "r²SCAN", "program": "dft", "energy_above_hull_meV_per_atom": 197, "magnetic_order": "none"}, "notes_on_the_results": {"notes": ["The value of refractive_index_at_long_wavelengths lies beyond what a crystal can have, so it's doubtful.", "Every transition is moved up by 0.09 eV, which makes the least direct gap 0.27 eV, as in HSE06. That is also its band gap.", "The transition across r²SCAN's least direct gap, at L, is allowed: its Kane energy 2|p|²/m is 3.83 eV, as a mean over polarisations. That is summed over the 2 transitions within about 0.03 eV of the lowest.", "Up to 7 eV, the mean ε₂, smoothed by 0.1 eV, has peaks of 195 at 0.9 eV and 11 at 3.9 eV.", "Light of 589 nm lies above the direct gap, so the index there is the real part of a complex one, which we haven't tested and which can change fast with the wavelength. The index doesn't rise from 656 nm to 486, where it is 1.69 and 1.42, so it has no Abbe number.", "Sunlight (AM1.5G) offers 69.0 mA/cm² above the band gap of 0.27 eV, of which a film 500 nm thick on a mirror, with no reflection at its front, absorbs 68.0. With only the radiative loss of a perfect absorber with that gap, a film's efficiency would be 3.8%.", "The onsets share the error of HSE06's gap. In our tests on 27 semiconductors to which it gave under 1 eV, HSE06 missed the measured gap by 0.2 eV on average.", "The remaining notes are on the crystal's structure and ground state.", "In r²SCAN, a gap as narrow as this crystal's is often half the real one, or less."]}, "run_times": {"this_property": ["HSE06 single point with band energies, 5 runs (6 atoms, 5×5×5 k-mesh): from 11 s to 30 s (both of those: bands at 3 k-points) on 16 vCPUs, summing to 1.7 min.", "r²SCAN single point with independent-particle optics (6 atoms, 6×6×6 k-mesh, 75 bands, k·p interpolation between the k-points): 31 s on 4 vCPUs (Intel Xeon).", "r²SCAN single point with independent-particle optics (6 atoms, 6×6×6 k-mesh, 1 k-point for the optics, 19 empty bands): 10 s on 4 vCPUs (Intel Xeon).", "Together these used 30 vCPU-minutes."]}}